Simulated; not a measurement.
{"formula": "TaTcS4", "space_group": "Pm", "property": "one free layer's structure and bands, and the energy to peel it off the crystal", "method": {"name": "r²SCAN+rVV10, with HSE06 for the gap that is marked so", "program": "dft", "known_error": "In our tests its exfoliation energies lay within the wide scatter of measurements for three crystals and 35% under the one measurement for a fourth, the gaps of 11 monolayers were on average a fifth narrower than tunnelling spectra give on a substrate (which itself narrows them), and the ionisation energies of three dichalcogenides were within 0.15 eV of the usual values on a substrate, so that with the narrow gaps their affinities came out 0.4 to 0.6 eV too large, while wide-gap BN's ionisation energy was 1.5 eV too small. Those tests were all without HSE06."}, "notes": ["X lies along the layer's a, and Y along its b.", "The layer's other figures leave out spin–orbit coupling.", "The shortest contact between the crystal's layers is S–S.", "The layer was relaxed with about 14 Å of vacuum between its images, keeping its symmetry, and wasn't tested for distortions or unstable vibrations. Its cell is converged to about 0.3% by its stress, with any steps made between relaxations in fixed cells.", "The space group and the ground state are the bulk crystal's, as are the sizes of the errors in the later notes, though their warnings about the method hold for the layer too."], "caution": "Some of these results are doubtful; see the notes after them.", "structure": {"free_layer": {"layer_group_in_its_standard_setting": "pm2m", "cell": {"a": 3.21, "b": 5.545, "gamma": 90.0}, "columns": ["element", "x", "y", "height_Å"], "atoms": [["Ta", 0.0, 0.1688, 0.0], ["Tc", 0.5, 0.6681, 0.0], ["S", 0.5, 0.3442, -1.576], ["S", 0.0, 0.8313, -1.533], ["S", 0.0, 0.8313, 1.533], ["S", 0.5, 0.3442, 1.576]], "relaxed_in": "r²SCAN+rVV10"}, "bulk_crystal": {"cell": {"a": 5.545, "b": 3.21, "c": 6.467, "beta": 107.08}, "sites": [["Ta", "1a", 0, 0, 0], ["Tc", "1b", 0.5003, 0.5, 0.0002], ["S", "1a", 0.2526, 0, 0.7517], ["S", "1a", 0.4223, 0, 0.248], ["S", "1b", 0.7373, 0.5, 0.7457], ["S", "1b", 0.9119, 0.5, 0.2553]], "relaxed_in": "r²SCAN+rVV10", "starting_structure": "a guess, made by putting other elements into another crystal's structure, and relaxing or resizing it with learned potentials"}}, "values": {"exfoliation_energy_meV_per_Å2": 22.7, "exfoliation_energy_meV_per_atom": 67, "layer_band_gap_eV": 0.89, "layer_gap_is_direct": false, "layer_least_direct_gap_eV": 1.46, "layer_valence_top_at": "Γ", "layer_conduction_bottom_at": "X", "layer_band_gap_hse06_eV": 1.4, "layer_band_gap_with_spin_orbit_eV": 0.87, "layer_ionisation_energy_eV": 5.95, "layer_electron_affinity_eV": 5.06, "layer_magnetic_order": "none", "layer_thickness_between_outermost_nuclei_Å": 3.15, "layer_strain_when_freed_percent": 0.0, "layer_spacing_in_the_crystal_Å": 6.18, "shortest_contact_between_layers_Å": 3.56}, "ground_state": {"method": "r²SCAN+rVV10", "program": "dft", "energy_above_hull_meV_per_atom": 0, "magnetic_order": "none"}, "notes_on_the_results": {"notes": ["Where the edges lie is less sure than the gap, since other valleys may come close.", "In HSE06, by the DFT code, at the same positions and without spin–orbit coupling, the layer's gap is 1.40 eV, indirect by 0.48 eV. The crystal's gap in HSE06 is 0.96 eV.", "In the DFT code's r²SCAN+rVV10, the layer's gap is 0.87 eV with spin–orbit coupling and 0.89 eV without.", "The remaining notes are on the crystal's structure and ground state.", "In r²SCAN+rVV10, a gap as narrow as this crystal's is often half the real one, or less."]}, "run_times": {"this_property": ["r²SCAN+rVV10 single point, 7 runs (6 atoms): from 7 s (60 k-points, cell with vacuum) to 18 s (360 k-points) on 4 vCPUs (AMD EPYC), summing to 82 s.", "r²SCAN+rVV10 single point (6 atoms, 360 k-points): 9 s on 16 vCPUs (AMD EPYC).", "r²SCAN+rVV10 relaxation in a fixed cell, 3 runs (6 atoms, 60 k-points, cell with vacuum): from 11 s (4 steps) to 21 s (5 steps) on 4 vCPUs (AMD EPYC), summing to 43 s.", "r²SCAN+rVV10 single point with band energies, 2 runs (6 atoms, 60 k-points, bands at 102 k-points, cell with vacuum): 8 s each on 16 vCPUs (AMD EPYC).", "r²SCAN+rVV10 single point with band energies, 2 runs (6 atoms, 60 k-points, bands at 29 k-points, cell with vacuum): 10 to 12 s each on 4 vCPUs (AMD EPYC).", "HSE06 single point with band energies, 2 runs (6 atoms): 20 s (70 k-points, bands at 3 k-points) and 23 s (150 k-points, bands at 6 k-points) on 16 vCPUs (AMD EPYC).", "HSE06 single point (6 atoms, 150 k-points): 14 s on 16 vCPUs (AMD EPYC).", "r²SCAN+rVV10+SOC single point with band energies (6 atoms, 48 k-points, bands at 15 k-points, cell with vacuum): 12 s on 16 vCPUs (AMD EPYC).", "Together these used 35 vCPU-minutes."]}}